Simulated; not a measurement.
{"formula": "Y4Ni2InSi4", "space_group": "C2/m", "property": "plasma frequency and Fermi velocity", "method": {"name": "r²SCAN", "program": "The DFT code and BoltzTraP2 26.3.1", "known_error": "In our tests on 28 metals, its plasma frequencies missed the measured ones by 13% in the median and were mostly too high, most of all in the magnets Fe and FeSn, at 1.7 and 2.6 times the measured."}, "notes": ["BoltzTraP2 interpolated the bands from 783 irreducible k-points. The sums over the Fermi surface are at 300 K, without spin–orbit coupling. The plasma frequency is Drude's, unscreened. All electrons are taken to have one mean free path λ, which isn't calculated. Correlations that make electrons heavier are left out."], "structure": {"cell": {"a": 15.284, "b": 4.175, "c": 6.939, "beta": 108.71}, "sites": [["Y", "4i", 0.345, 0, 0.0617], ["Y", "4i", 0.4095, 0, 0.6131], ["Ni", "4i", 0.2137, 0, 0.6473], ["In", "2a", 0, 0, 0], ["Si", "4i", 0.0637, 0, 0.655], ["Si", "4i", 0.2105, 0, 0.2885]], "relaxed_in": "r²SCAN", "starting_structure": "a calculated one, made by putting other elements into a structure from the Materials Project or the Crystallography Open Database and relaxing it with the learned potential PET-OMat"}, "values": {"plasma_frequency_eV": 2.42, "rms_fermi_velocity_1e5_m_per_s": 3.8, "resistivity_times_mean_free_path_1e-16_ohm_m2": 33.9, "lowest_plasma_frequency_eV": 1.91, "highest_plasma_frequency_eV": 2.83, "resistivity_times_mean_free_path_along_best_axis_1e-16_ohm_m2": 26.0, "resistivity_times_mean_free_path_along_worst_axis_1e-16_ohm_m2": 49.1}, "ground_state": {"method": "r²SCAN", "program": "dft", "energy_above_hull_meV_per_atom": 5, "magnetic_order": "none"}, "notes_on_the_results": {"notes": ["The plasma frequency is 2.83 eV along b, 2.42 at 26° from [101] and 1.91 at 17° from [10−1], with a root mean square of 2.42. On their own k-mesh, these sums have 0.29 states per eV and atom at the Fermi level.", "The resistivity times λ is 26.0 × 10⁻¹⁶ Ω m² along b, 33.9 at 24° from [101] and 49.1 at 19° from [10−1], with a harmonic mean of 33.9."]}, "run_times": {"this_property": ["r²SCAN single point with band energies, 5 runs (11 atoms, 225 k-points): from 14 s (bands at 320 k-points) to 26 s (bands at 783 k-points) on 16 vCPUs (AMD EPYC), summing to 97 s.", "BoltzTraP2, band interpolation and Boltzmann transport, 3 runs (11 atoms, 5 bands): from 2 s (112 irreducible k-points) to 4 s (783 irreducible k-points) on 4 vCPUs (AMD EPYC), summing to 10 s.", "Together these used 27 vCPU-minutes."]}}